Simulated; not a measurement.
{"formula": "TlRuBrCl6", "space_group": "P1", "property": "electric field gradients and quadrupole couplings", "method": {"name": "r²SCAN+rVV10", "program": "dft", "known_error": "In our tests on 74 crystals, none a known magnet or with a U, 83 quadrupole couplings lay typically 10% from the measured ones, but small ones can be far off, and in four salts with nearly degenerate d orbitals Fe's Mössbauer splittings were mostly 1.6 to 3 times too large."}, "notes": ["The gradients are for atoms at rest. Vzz is the tensor's principal value of largest size. A coupling is the size of eQVzz/h, for the isotope's tabulated quadrupole moment Q (Stone, IAEA, INDC(NDS)-0833, 2021). A site's number counts its element's sites in the structure's order.", "Spin–orbit coupling is left out, which can move the gradients at and beside Tl. In our tests it moved some heavy elements' by next to nothing, and Bi's in Bi₂Se₃ by over half.", "We haven't compared a gradient at Tl with measurement, so the known error doesn't cover it.", "The gradients are those of the magnetic state, whose order, uneven filling of the orbitals or slight distortion can give a site a gradient or an asymmetry that the structure's symmetry forbids. Where it makes a site's atoms differ, the largest is given. An NQR line leaves out the hyperfine field of that order, which would split it.", "The remaining notes are on the crystal's structure and ground state.", "Without a U, the gap in r²SCAN+rVV10 of a compound with moments on an open d shell can be several times too narrow.", "The magnetic orders were compared without spin–orbit coupling, which is strong on Ru, and can change which is lowest.", "r²SCAN+rVV10 can choose the wrong magnetic order, or give one to a crystal that really has none."], "caution": "Some of these results are doubtful; see the notes after them.", "structure": {"cell": {"a": 7.169, "b": 6.555, "c": 6.861, "alpha": 67.93, "beta": 66.58, "gamma": 66.43}, "sites": [["Tl", "1a", 0, 0, 0], ["Ru", "1a", 0.3949, 0.3744, 0.742], ["Br", "1a", -0.0024, 0.9921, 0.5093], ["Cl", "1a", 0.099, 0.475, 1.0279], ["Cl", "1a", 0.1834, 0.359, 0.5748], ["Cl", "1a", 0.3521, 0.7706, 0.5394], ["Cl", "1a", 0.4571, 0.9919, 0.9318], ["Cl", "1a", 0.6154, 0.4278, 0.8721], ["Cl", "1a", 0.6797, 0.2783, 0.4294]], "relaxed_in": "r²SCAN+rVV10", "starting_structure": "a calculated one from the Alexandria database"}, "values": {"sites": {"Tl": {"Vzz_1e21_V_per_m2": 4.84, "asymmetry": 0.52}, "Ru": {"Vzz_1e21_V_per_m2": 13.0, "asymmetry": 0.21, "isotope": "101Ru", "quadrupole_coupling_size_MHz": 145, "highest_NQR_line_MHz": 43.1}, "Br": {"Vzz_1e21_V_per_m2": 117, "asymmetry": 0.1, "isotope": "79Br", "quadrupole_coupling_size_MHz": 870, "highest_NQR_line_MHz": 436}, "Cl1": {"Vzz_1e21_V_per_m2": 20.0, "asymmetry": 0.39, "Vzz_axis": "towards a neighbouring Ru", "isotope": "35Cl", "quadrupole_coupling_size_MHz": 39.4, "highest_NQR_line_MHz": 20.2}, "Cl2": {"Vzz_1e21_V_per_m2": 16.0, "asymmetry": 0.39, "Vzz_axis": "towards a neighbouring Ru", "isotope": "35Cl", "quadrupole_coupling_size_MHz": 31.5, "highest_NQR_line_MHz": 16.2}, "Cl3": {"Vzz_1e21_V_per_m2": 20.5, "asymmetry": 0.96, "Vzz_axis": "at 49° to its shortest bond (to Ru)", "isotope": "35Cl", "quadrupole_coupling_size_MHz": 40.5, "highest_NQR_line_MHz": 23.2}, "Cl4": {"Vzz_1e21_V_per_m2": 19.4, "asymmetry": 0.47, "Vzz_axis": "towards a neighbouring Ru", "isotope": "35Cl", "quadrupole_coupling_size_MHz": 38.4, "highest_NQR_line_MHz": 19.9}, "Cl5": {"Vzz_1e21_V_per_m2": 15.4, "asymmetry": 0.12, "Vzz_axis": "towards a neighbouring Ru", "isotope": "35Cl", "quadrupole_coupling_size_MHz": 30.5, "highest_NQR_line_MHz": 15.3}, "Cl6": {"Vzz_1e21_V_per_m2": 20.9, "asymmetry": 1.0, "isotope": "35Cl", "quadrupole_coupling_size_MHz": 41.3, "highest_NQR_line_MHz": 23.8}}}, "ground_state": {"method": "r²SCAN+rVV10", "program": "dft", "energy_above_hull_meV_per_atom": 84, "magnetic_order": "antiferromagnetic"}, "notes_on_the_results": {"notes": ["By Löwdin's projections, Cl1's p orbital along the axis of Vzz holds 1.57 electrons, and the two across it 1.89 each on average; Cl3's p orbital along the axis of Vzz holds 1.50 electrons, and the two across it 1.85 each on average; Cl6's p orbital along the axis of Vzz holds 1.49 electrons, and the two across it 1.85 each on average. These counts move charge from anions to cations, so they compare only between sites with like neighbours, and to about 0.03 electron. In our tests such counts followed large changes of a gradient, but not always those of about 10%.", "Where the asymmetry is near 1, Vzz's sign and axis say little.", "The remaining notes are on the crystal's structure and ground state.", "The crystal's relaxation moved far from the starting structure.", "The crystal's strongest bonds, judged by their lengths, formed layers before its relaxation, and now form a three-dimensional network."]}, "run_times": {"this_property": ["r²SCAN+rVV10 single point with electric field gradients (18 atoms, 75 k-points, spin-polarised): 69 s on 16 vCPUs (Intel Xeon).", "r²SCAN+rVV10 single point (18 atoms, 75 k-points, spin-polarised): 92 s on 16 vCPUs (Intel Xeon).", "Together these used 43 vCPU-minutes."]}}